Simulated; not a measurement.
{"formula": "C12H14Cl2I4N2Pb", "space_group": "P2_1/c", "property": "effective masses", "method": {"name": "r²SCAN+rVV10 without spin–orbit coupling or phonons, as the bare bands' conductivity masses, averaged over each edge's carriers at 300 K", "program": "The DFT code and BoltzTraP2 26.3.1", "known_error": "Without spin–orbit coupling, masses in compounds of Tl, Pb, Bi, Po or At can be far off, and in our tests on two lead chalcogenides were about four times the measured ones or more."}, "notes": ["The layers lie in the bc plane.", "A carrier's mass is the harmonic mean over directions.", "The distance to the next band is the least at one k-point, among the states within 0.1 eV of the edge.", "Spin–orbit coupling on its heavy atoms can change the masses markedly.", "Values are capped at 50 mₑ. A heavier mass is only rough, and the interpolation's noise can make it far too light.", "Coordinates of k are in the reciprocal axes of the conventional cell.", "The remaining notes are on the crystal's structure and ground state.", "Without spin–orbit coupling, the gap in r²SCAN+rVV10 of a halide of Tl or Pb is typically about 10% too narrow.", "With spin–orbit coupling a gap in r²SCAN+rVV10 is usually too narrow, so it needn't be nearer the real one than the gap without."], "caution": "The crystal's structure or ground state is in some doubt; see the notes after the results.", "structure": {"cell": {"a": 15.25, "b": 8.019, "c": 9.043, "beta": 99.7}, "sites": [["N", "4e", 0.1854, -0.0057, 0.4649], ["H", "4e", 0.1355, 0.0622, 0.5013], ["H", "4e", 0.1729, 0.6309, 0.9834], ["H", "4e", 0.1816, 0.0087, 0.3504], ["H", "4e", 0.2404, 0.5438, 0.2577], ["H", "4e", 0.3213, 0.1267, 0.3507], ["H", "4e", 0.3918, 0.0089, 0.8968], ["H", "4e", 0.4732, 0.1824, 0.4913], ["Pb", "2a", 0, 0, 0], ["C", "4e", 0.2735, 0.0378, 0.5469], ["C", "4e", 0.2913, 0.0059, 0.6996], ["C", "4e", 0.3369, 0.1027, 0.4702], ["C", "4e", 0.3761, 0.0358, 0.7779], ["C", "4e", 0.4218, 0.1335, 0.5484], ["C", "4e", 0.4406, 0.0973, 0.7006], ["I", "4e", 0.0401, 0.1692, 0.6961], ["I", "4e", 0.208, 0.5731, 0.5798], ["Cl", "4e", 0.4512, 0.6236, 0.7052]], "relaxed_in": "r²SCAN+rVV10", "starting_structure": "a measured one from the Crystallography Open Database"}, "values": {"electron_mass_mₑ": 0.53, "electron_masses_by_direction_mₑ": {"along b": 0.35, "along c": 0.36, "normal to the bc plane": "over 50"}, "electron_mass_within_layers_mₑ": 0.35, "electron_density_of_states_mass_mₑ": 0.96, "effective_density_of_conduction_states_at_300_K_per_cm3": 2.4e+19, "conduction_bottom_at": "zone-boundary point k = (0.5, 0, 0)", "distance_to_the_next_conduction_band_eV": 0.34, "hole_mass_mₑ": 0.76, "hole_masses_by_direction_mₑ": {"along c": 0.49, "along b": 0.53, "normal to the bc plane": "over 50"}, "hole_mass_within_layers_mₑ": 0.51, "hole_density_of_states_mass_mₑ": 1.2, "effective_density_of_valence_states_at_300_K_per_cm3": 3.2e+19, "valence_top_at": "Γ", "distance_to_the_next_valence_band_eV": 0.31}, "ground_state": {"method": "r²SCAN+rVV10", "program": "dft", "energy_above_hull_meV_per_atom": 164, "magnetic_order": "none"}, "notes_on_the_results": {"notes": ["The conduction band comes within 0.02 eV of its bottom at Γ too.", "Electrons, whose edge lies at the zone-boundary point k = (0.5, 0, 0): 0.35 mₑ along b, 0.36 along c and 11000 normal to the bc plane, with a harmonic mean of 0.53. Within the layers the mass runs from 0.35 mₑ along b to 0.36 along c, with a harmonic mean of 0.35. Their band comes within 0.02 eV of that edge at Γ, where the gap counts as direct. Their density-of-states mass, with all bands and valleys, is 0.96 mₑ. At the edge's own wavevector, the next band lies 0.37 eV higher. Among the states within 0.1 eV of the edge, that vertical distance falls to about 0.34 eV.", "Holes, whose edge lies at Γ: 0.49 mₑ along c, 0.53 along b and 960 normal to the bc plane, with a harmonic mean of 0.76. Within the layers the mass runs from 0.49 mₑ along c to 0.53 along b, with a harmonic mean of 0.51. Their density-of-states mass, with all bands and valleys, is 1.17 mₑ. At the edge's own wavevector, the next band lies 0.42 eV lower. Among the states within 0.1 eV of the edge, that vertical distance falls to about 0.31 eV.", "The remaining notes are on the crystal's structure and ground state.", "The ground state's band edges weren't searched for again with spin–orbit coupling, so its gap with that may be too wide."]}, "run_times": {"this_property": ["r²SCAN+rVV10 single point with band energies, 7 runs (70 atoms, 12 k-points): from 20 s (bands at 1 k-point) to 2.2 min (bands at 320 k-points) on 16 vCPUs (AMD EPYC), summing to 9.3 min.", "BoltzTraP2, band interpolation and Boltzmann transport (70 atoms, 4 bands, 640 irreducible k-points): 13 s on 4 vCPUs (AMD EPYC).", "Together these used 2.5 vCPU-hours."]}}